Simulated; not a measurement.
{"formula": "Sr3Al2O6", "space_group": "I4/mmm", "property": "band gap", "method": {"name": "HSE06, without phonons or spin–orbit coupling, but for the values that name the coupling", "program": "dft", "known_error": "In our tests on 150 semiconductors to which it gave 1 to 4 eV, HSE06 missed the measured gap by 0.3 eV on average, and was up to about 1 eV too narrow in ionic ones."}, "notes": ["Coordinates of k are in the reciprocal axes of the conventional cell."], "structure": {"cell": {"a": 3.75, "c": 20.174}, "sites": [["Sr", "2a", 0, 0, 0], ["Sr", "4e", 0, 0, 0.1826], ["Al", "4e", 0, 0, 0.396], ["O", "4e", 0, 0, 0.307], ["O", "8g", 0, 0.5, 0.0858]], "relaxed_in": "r²SCAN", "starting_structure": "a calculated one from the Alexandria database"}, "values": {"band_gap_eV": 3.64, "gap_type": "indirect", "valence_top_at": "zone-boundary point k = (0.5, 0.5, 0.5)", "conduction_bottom_at": "Γ", "least_direct_gap_eV": 3.86, "least_direct_gap_at": "zone-boundary point k = (0.5, 0.5, 0)", "band_gap_with_spin_orbit_eV": 3.64}, "measured": ["Measured on Sr3Al2O6 (Pa-3): band gap 6.3 eV."], "ground_state": {"method": "r²SCAN", "program": "dft", "energy_above_hull_meV_per_atom": 42, "band_gap_eV": 2.64, "magnetic_order": "none"}, "notes_on_the_results": {"notes": ["Spin–orbit coupling doesn't change the gap in r²SCAN on this structure, and so is taken not to change HSE06's."]}, "run_times": {"this_property": ["HSE06 single point with band energies (11 atoms, 72 k-points, bands at 1 k-point): 13 s on 16 vCPUs (AMD EPYC).", "r²SCAN+SOC single point with band energies (11 atoms, 72 k-points, with a search for the band edges over many further k-points): 26 s on 16 vCPUs (AMD EPYC).", "Together these used 10 vCPU-minutes.", "Of these, the runs added for a study of the band edges with spin–orbit coupling (methods run: r²SCAN+SOC) used 6.9 vCPU-minutes.", "A calculation may also rest on runs that weren't added for it."]}}